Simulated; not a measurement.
{"formula": "TiSbO3Cl", "space_group": "C2/m", "property": "spin–orbit splittings at the band edges", "method": {"name": "r²SCAN with spin–orbit coupling", "program": "dft", "known_error": "In our tests on 11 semiconductors with no atom heavier than tellurium, r²SCAN's split-off energies were typically 5% under the measured ones (in Carrier and Wei, arXiv:cond-mat/0403409), while its gaps are usually too narrow, and its spin splittings have had only one test against measurement (Sakano et al., arXiv:1205.3005)."}, "notes": ["The bands, and so the gap, were made self-consistent with spin–orbit coupling, with no atom moved.", "The crystal has an inversion, which with time reversal keeps every level twofold, so no band's spins are split.", "Coordinates of k are in the reciprocal axes of the conventional cell.", "The remaining notes are on the crystal's structure and ground state.", "The gap in r²SCAN+rVV10 is typically 20 to 30% too narrow, by our tests."], "values": {"r²SCAN_gap_without_the_coupling_eV": 1.92, "r²SCAN_gap_with_the_coupling_eV": 1.9, "valence_top_at": "near k = (0.98, 0.35, −0.48)", "conduction_bottom_at": "Γ", "valence_spin_splitting_meV": 0, "valence_spin_splitting_coefficient_α_eV_Å": 0, "conduction_spin_splitting_meV": 0, "conduction_spin_splitting_coefficient_α_eV_Å": 0}, "structure": {"cell": {"a": 9.572, "b": 3.788, "c": 10.782, "beta": 108.34}, "sites": [["Ti", "4i", 0.1231, 0, 0.4345], ["Sb", "4i", 0.2585, 0, 0.7849], ["O", "4i", 0.0844, 0, 0.6176], ["O", "4i", 0.1787, 0, 0.2835], ["O", "4i", 0.3366, 0, 0.5556], ["Cl", "4i", 0.4053, 0, 0.1238]], "relaxed_in": "r²SCAN+rVV10", "starting_structure": "a calculated one, made by putting other elements into a structure from the Materials Project or the Crystallography Open Database and relaxing it with the learned potential PET-OMat"}, "ground_state": {"method": "r²SCAN+rVV10", "program": "dft", "energy_above_hull_meV_per_atom": 29, "magnetic_order": "none"}, "notes_on_the_results": {"notes": ["Without the coupling, neither edge is a threefold level that lies clear of the other bands, so no split-off energy is given."]}, "run_times": {"this_property": ["r²SCAN single point, 2 runs (12 atoms): 9 s (48 k-points) and 18 s (200 k-points) on 4 vCPUs (Intel Xeon).", "r²SCAN single point with band energies (12 atoms, 48 k-points, bands at 103 k-points): 8 s on 16 vCPUs (Intel Xeon).", "r²SCAN single point with band energies, 2 runs (12 atoms, 48 k-points): 13 s (bands at 26 k-points) and 15 s (bands at 25 k-points) on 4 vCPUs (Intel Xeon).", "r²SCAN+SOC single point with band energies (12 atoms, 48 k-points, with a search for the band edges over many further k-points): 15 s on 16 vCPUs (Intel Xeon).", "Together these used 9.8 vCPU-minutes."]}}